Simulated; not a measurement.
{"formula": "PuMoO6", "space_group": "P2_1/c", "property": "relaxed structure and formation energy", "method": {"name": "r²SCAN+U (U = 1 eV on Pu and 2.7 eV on Mo)", "program": "dft", "known_error": "On 18 oxides and halides of Np and Pu in our tests, each left out of the fit of its elements' energies, it missed measured formation enthalpies by 0.04 eV per atom on average, but, partly against estimated enthalpies, it put some halides 0.05 to 0.27 too low."}, "notes": ["The values with spin–orbit coupling rest on a further run, with no atom moved and the spins started along c. All the others leave it out.", "The hull is built from a list of measured and predicted phases of these elements, in the same method. Most of those were relaxed by a learned potential and then loosely by DFT, which in a few left the potential's cell as it was.", "The energies of the metals with a U, and of O₂, F₂ and Cl₂, each have a shift that is fitted to measured formation enthalpies.", "The density takes Pu's mass number as 244.", "A label such as O1 counts that element's sites, in the structure's order.", "The formation energy is relative to Pu's fitted energy, Mo's fitted energy and O₂'s fitted energy.", "Our list of phases has no other structure of this formula, so none was compared.", "The moments on plutonium are the spins alone, without the orbital moment, which opposes the spin and is usually as large or larger. The real moments on plutonium, and their order, may be quite different, or they may vanish.", "Plutonium has no stable isotope, so this crystal is radioactive.", "The formation energy isn't corrected for spin–orbit coupling.", "In our tests on NpO₂ and PuO₂, the gap in r²SCAN+U was 0.9 to 1.4 eV too narrow (against the measured gaps in McCleskey et al., J. Appl. Phys. 113, 013515, 2013).", "r²SCAN+U can choose the wrong magnetic order, or give one to a crystal that really has none."], "caution": "Some of these results are doubtful; see the notes after them.", "values": {"formation_energy_eV_per_atom": -2.289, "energy_above_hull_meV_per_atom": 16, "band_gap_eV": 2.05, "gap_is_direct": false, "least_direct_gap_eV": 2.12, "density_g_per_cm3": 5.32, "volume_Å3_per_atom": 17.0, "magnetic_order": "antiferromagnetic", "kind_of_order_is_decided_in_this_method": false, "net_moment_μB_per_formula_unit": 0.0, "band_gap_with_spin_orbit_eV": 1.97, "dimensions_of_bonding": 3, "is_polar": false, "nearest_neighbours_Å": {"Pu–O": 1.73, "Mo–O": 1.76}, "neighbours": {"Pu": "7 O (2 at 1.73 to 1.76, 4 at 2.30 to 2.35 and 1 at 2.68 Å, the nearest two 178° apart) [distorted PuO₇ pentagonal bipyramid]", "Mo": "4 O (2 at 1.76 and 2 at 1.77 Å) [MoO₄ tetrahedron]", "O1": "2 Pu at 1.76 and 2.68 Å (150° apart)", "O2, O3, O5 and O6": "1 Mo at 1.76 to 1.77 Å and 1 Pu at 2.30 to 2.35 Å", "O4": "1 Pu at 1.73 Å"}, "shortest_distances_of_other_pairs_Å": {"Pu–Mo": 3.7}, "lowest_mixture_of_other_formulas": [{"formula": "MoO3", "space_group": "P2_1/c", "share_of_atoms": 0.5, "formation_energy_eV_per_atom": -1.901, "structure_is_from": "the Materials Project"}, {"formula": "PuO2", "space_group": "Fm-3m", "share_of_atoms": 0.375, "formation_energy_eV_per_atom": -3.613, "structure_is_from": "the Materials Project"}, {"formula": "O2", "share_of_atoms": 0.125}], "energy_above_that_mixture_meV_per_atom": 16}, "structure": {"cell": {"a": 7.222, "b": 5.649, "c": 13.733, "beta": 103.91}, "sites": [["Pu", "4e", 0.1682, 0.1957, 0.3521], ["Mo", "4e", 0.2879, 0.5775, 0.6075], ["O", "4e", 0.0894, 0.4614, 0.2884], ["O", "4e", 0.1329, 0.6824, 0.1116], ["O", "4e", 0.2002, 0.0986, 1], ["O", "4e", 0.2404, 0.5705, 0.9121], ["O", "4e", 0.2923, 0.0921, 0.2155], ["O", "4e", 0.4798, 0.1762, 0.8909]], "relaxed_in": "r²SCAN+U (U = 1 eV on Pu and 2.7 eV on Mo)", "before_relaxation": {"source": "a guess, made by putting other elements into another crystal's structure, and relaxing or resizing it with learned potentials", "space_group": "P2_1/c", "cell": {"a": 7.296, "b": 5.837, "c": 14.011, "beta": 102.88}, "sites": [["Pu", "4e", 0.166, 0.2366, 0.3409], ["Mo", "4e", 0.288, 0.5498, 0.6068], ["O", "4e", 0.0881, 0.5012, 0.2822], ["O", "4e", 0.1229, 0.7317, 0.1127], ["O", "4e", 0.2262, 0.0886, 0.9924], ["O", "4e", 0.2325, 0.5295, 0.896], ["O", "4e", 0.2758, 0.1447, 0.201], ["O", "4e", 0.4831, 0.1618, 0.8749]]}}, "notes_on_the_results": {"notes": ["DFT reaches this structure both by itself and after a learned potential has taken the relaxation's first steps. No distortion of lower symmetry was looked for, except any that an order of spins or orbitals brings, so the crystal may be unstable against one.", "The lowest orders that were compared lie within 1 meV per magnetic atom of each other, so in this method the crystal would order only below about 10 K, if at all, unless other pairs of spins couple more strongly.", "Through its 7 O, Pu shares corners with 2 Pu and 4 Mo. Through its 4 O, Mo shares corners with 4 Pu.", "The MoO₃ in the mixture lies 29 meV per atom below a measured form, which is in space group Pnma (COD 9014987).", "The relaxed crystal is itself among the listed phases, one built by analogy with a form of UMoO₆.", "The magnetic order is undecided, since the lowest states are too close to rank with confidence.", "The gap depends on the order: in r²SCAN+U and on the same k-points, another state, with a net moment of 2.0 μB per formula unit, has a gap that is 0.11 eV narrower.", "Occupations of the f and d shells' natural orbitals, out of 1 for each spin, with U = 2.7 eV on Mo and 1 eV on Pu: Pu, majority 0.99, 0.98, 0.68, 0.37, 0.36, 0.09, 0.07 and minority 0.61, 0.26, 0.25, 0.08, 0.07, 0.03, 0.02; Mo, 0.40 × 2, 0.39 × 2, 0.38 in both spins. These 5f orbitals are found without spin–orbit coupling, which would mix them, so the real states are combinations of them.", "The electrons with a U may settle in several states, and this is the lowest that a search found in this cell.", "The band gap is indirect, from the zone-boundary point k = (0.5, 0, −0.5) to the zone-boundary point k = (0, 0.5, 0). The least direct gap lies at a point near k = (0.33, 0, 0.33). Here k is in the reciprocal axes of the conventional cell."]}, "run_times": {"relaxation_and_ground_state": ["The learned potential PET-OMat, first guess at the structure, which DFT may not use (32 atoms): 10 s on 4 vCPUs (AMD EPYC).", "r²SCAN+U single point, 25 runs (spin-polarised): from 32 s (32 atoms, 24 k-points, light settings) to 9.0 min (32 atoms, 18 k-points) on 16 vCPUs, summing to 57 min.", "r²SCAN+U single point, 3 runs (32 atoms, light settings): from 74 s (12 k-points, spin-polarised) to 1.9 min (24 k-points) on 4 vCPUs (Intel Xeon), summing to 4.6 min.", "r²SCAN+U search for the lowest filling of the orbitals, 3 runs (32 atoms, spin-polarised, light settings): from 1.7 min (9 k-points) to 16 min (6 k-points) on 4 vCPUs (Intel Xeon), summing to 25 min.", "r²SCAN+U relaxation, 3 runs (32 atoms, spin-polarised): from 2.8 min (24 k-points, 2 steps) to 6.0 min (18 k-points, 12 steps) on 16 vCPUs (Intel Xeon), summing to 13 min.", "r²SCAN+U single point with band energies, 3 runs (32 atoms, spin-polarised): from 41 s (12 k-points, bands at 15 k-points) to 6.8 min (80 k-points, bands at 56 k-points) on 16 vCPUs, summing to 12 min.", "r²SCAN+U+SOC single point with band energies (32 atoms, 12 k-points, bands at 15 k-points): 6.4 min on 16 vCPUs (Intel Xeon).", "Together these used 26 vCPU-hours."]}}